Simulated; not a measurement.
{"formula": "MgNi4O8", "space_group": "R-3m", "property": "band gap and magnetic moments under pressure", "method": {"name": "r²SCAN+U (U = 2.4 eV on Ni), from cells of slightly less and more volume with the shape and atoms relaxed, at 0 K", "program": "dft", "known_error": "In our tests of r²SCAN on nine mostly stiff crystals without moments, the gap's dE/d ln V was on average 1.0 eV from the measured one and its dE/dP 7 meV per GPa, though a soft crystal's error per GPa can be many times that, and those tests say nothing of a magnet's slopes."}, "notes": ["The remaining notes are on the crystal's structure and ground state.", "In our tests on oxides of divalent Mn or Ni, the gap in r²SCAN with a U was mostly too narrow, by up to 1.8 eV.", "r²SCAN+U can choose the wrong magnetic order, or give one to a crystal that really has none."], "structure": {"cell": {"a": 5.657, "c": 14.46}, "sites": [["Mg", "3a", 0, 0, 0], ["Ni", "3b", 0, 0, 0.5], ["Ni", "9e", 0.5, 0, 0], ["O", "6c", 0, 0, 0.2679], ["O", "18h", 0.1535, 0.8465, 0.5972]], "relaxed_in": "r²SCAN+U (U = 2.4 eV on Ni)", "starting_structure": "a calculated one from the Materials Project"}, "values": {"gap_slope_with_pressure_meV_per_GPa": -28.5, "gap_slope_with_log_volume_eV": 3.42, "least_direct_gap_slope_with_log_volume_eV": 3.59, "log_moment_slope_with_log_volume": -0.19, "hydrostatic_bulk_modulus_GPa": 120}, "ground_state": {"method": "r²SCAN+U", "program": "dft", "energy_above_hull_meV_per_atom": 57, "band_gap_eV": 1.26, "magnetic_order": "antiferromagnetic"}, "notes_on_the_results": {"notes": ["With 2% less and more volume (steps of 0.02 in ln V), and the shape and atoms relaxed, in the same magnetic order, the pressure changes by +2.52 and −2.29 GPa, which is a bulk modulus of 120 GPa. Each 1% of volume changes a by 0.22% and c by 0.57%.", "The r²SCAN+U gap changes by −70 meV when squeezed and by +67 meV when stretched, so dE/d ln V is 3.42 eV and dE/dP is −28.5 meV per GPa.", "The least direct gap changes by −73 meV when squeezed and by +70 meV when stretched, so its dE/d ln V is 3.59 eV and its dE/dP is −29.8 meV per GPa.", "The integral of the spin density's size, which is 0.17 μB per atom, changes by +0.38% when squeezed and by −0.38% when stretched, so d ln m/d ln V is −0.19."]}, "run_times": {"this_property": ["r²SCAN+U relaxation in a fixed cell, 5 runs (26 atoms, 196 k-points, spin-polarised): from 21 s (1 step) to 40 s (4 steps) on 16 vCPUs (AMD EPYC), summing to 2.5 min.", "r²SCAN+U single point with band energies, 3 runs (26 atoms, 196 k-points, bands at 34 k-points, spin-polarised): 17 to 27 s each on 16 vCPUs (AMD EPYC), summing to 67 s.", "Together these used 58 vCPU-minutes."]}}